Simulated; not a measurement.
{"formula": "V3CrCo12", "space_group": "P4/mmm", "property": "plasma frequency and Fermi velocity", "method": {"name": "r²SCAN", "program": "The DFT code and BoltzTraP2 26.3.1", "known_error": "In our tests on 28 metals, its plasma frequencies missed the measured ones by 13% in the median and were mostly too high, most of all in the magnets Fe and FeSn, at 1.7 and 2.6 times the measured."}, "notes": ["BoltzTraP2 interpolated the bands from 784 irreducible k-points. The sums over the Fermi surface are at 300 K, without spin–orbit coupling. The plasma frequency is Drude's, unscreened. All electrons are taken to have one mean free path λ, which isn't calculated. Correlations that make electrons heavier are left out.", "These are the figures of the magnetic order that is given, and can change much with that order.", "The remaining notes are on the crystal's structure and ground state.", "r²SCAN puts the magnetic metals Cr, Fe and Co too low in energy beside many of their compounds, so one that has been made can seem unstable, most of all where that element is among its competing phases.", "r²SCAN can give a metal moments that are too large, or that the real one lacks, and can choose the wrong order."], "structure": {"cell": {"a": 3.519, "c": 14.052}, "sites": [["V", "1a", 0, 0, 0], ["V", "2g", 0, 0, 0.2484], ["Cr", "1b", 0, 0, 0.5], ["Co", "1c", 0.5, 0.5, 0], ["Co", "1d", 0.5, 0.5, 0.5], ["Co", "2h", 0.5, 0.5, 0.2498], ["Co", "4i", 0, 0.5, 0.1247], ["Co", "4i", 0, 0.5, 0.3755]], "relaxed_in": "r²SCAN", "starting_structure": "a calculated one from the Alexandria database"}, "values": {"plasma_frequency_eV": 3.59, "rms_fermi_velocity_1e5_m_per_s": 2.86, "resistivity_times_mean_free_path_1e-16_ohm_m2": 12.8, "lowest_plasma_frequency_eV": 3.39, "highest_plasma_frequency_eV": 3.68, "resistivity_times_mean_free_path_along_best_axis_1e-16_ohm_m2": 11.7, "resistivity_times_mean_free_path_along_worst_axis_1e-16_ohm_m2": 16.0, "spin_polarisation_of_current_percent": -38}, "ground_state": {"method": "r²SCAN", "program": "dft", "energy_above_hull_meV_per_atom": 79, "magnetic_order": "ferrimagnetic"}, "notes_on_the_results": {"notes": ["The plasma frequency is 3.68 eV in the ab plane and 3.39 along c, with a root mean square of 3.59.", "The resistivity times λ is 11.7 × 10⁻¹⁶ Ω m² in the ab plane and 16.0 along c, with a harmonic mean of 12.8.", "The mean plasma frequency is 2.00 eV for the majority spin and 2.98 eV for the minority spin, which add in squares. In these sums the two spins have 0.02 and 0.63 states per eV and atom, with root-mean-square velocities of 8.26 and 2.42 × 10⁵ m/s. With one relaxation time, the current's spin polarisation is 38%, in favour of the minority spin."]}, "run_times": {"this_property": ["r²SCAN single point with band energies, 13 runs (16 atoms, 1,176 k-points, spin-polarised): from 39 s (bands at 57 k-points) to 2.6 min (bands at 262 k-points) on 16 vCPUs, summing to 15 min.", "BoltzTraP2, band interpolation and Boltzmann transport, 4 runs (16 atoms): from 13 s (31 bands, 57 irreducible k-points) to 20 s (34 bands, 784 irreducible k-points) on 4 vCPUs (Intel Xeon), summing to 64 s.", "Together these used 4.0 vCPU-hours."]}}